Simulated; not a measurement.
{"formula": "Rb2Te", "space_group": "Fm-3m", "property": "Seebeck coefficient against doping and temperature", "of": {"carriers": "holes"}, "method": {"name": "Boltzmann equation at a constant relaxation time, on r²SCAN's bands with spin–orbit coupling and without rVV10", "program": "The DFT code and BoltzTraP2 26.3.1", "known_error": "In our only tests with gaps over 1 eV in r²SCAN, on three oxides and TiCoSb, whose gaps reach 2.2 eV, it fell short of all 14 measured coefficients, typically by a third."}, "notes": ["BoltzTraP2 interpolated the bands from 37 k-points that symmetry leaves distinct, and misses further points near the edges by about 1 meV.", "Each mass is that of one parabolic band with as many holes and the same conductivity or Seebeck coefficient.", "While one sign of carrier conducts, the coefficient depends on how the relaxation time changes with energy, and not on its length. The second set of values has scattering in proportion to the density of states, which in doped crystals missed measurements by more, nearly always falling short, and sometimes had the wrong sign.", "Doping only moves the Fermi level in the static crystal's bands, which is crude at 10²¹ per cm³. Phonon drag and polarons are left out, and whether the crystal can be so doped or so heated isn't calculated.", "The remaining notes are on the crystal's structure and ground state.", "A real form can lie above another if it is made at high pressure or temperature. DFT can also misrank two forms, as r²SCAN puts rutile above anatase, and hcp Co above bcc.", "The gap in r²SCAN+rVV10 is typically 20 to 30% too narrow, by our tests.", "With spin–orbit coupling a gap in r²SCAN+rVV10 is usually too narrow, so it needn't be nearer the real one than the gap without."], "caution": "Some of these results are doubtful; see the notes after them.", "values": {"net_doping_per_cm3": [1e+18, 1e+19, 1e+20, 1e+21], "seebeck_coefficient_microvolt_per_K": {"300 K": [726, 528, 332, 145], "600 K": [787, 588, 390, 190], "900 K": [810, 612, 413, 212]}, "seebeck_coefficient_with_scattering_by_density_of_states_microvolt_per_K": {"300 K": [658, 460, 263, 78], "600 K": [756, 557, 359, 165], "900 K": [802, 604, 406, 210]}, "conductivity_over_relaxation_time_1e18_per_ohm_m_s": {"300 K": [0.005, 0.05, 0.48, 3.8], "600 K": [0.0022, 0.022, 0.22, 1.9], "900 K": [0.0014, 0.014, 0.13, 1.2]}, "fermi_level_below_the_valence_band_top_eV": {"300 K": [-0.16, -0.1, -0.04, 0.02], "600 K": [-0.4, -0.28, -0.16, -0.04], "900 K": [-0.64, -0.46, -0.28, -0.1]}, "conductivity_mass_in_electron_masses": {"300 K": [5.7, 5.7, 5.8, 7.4], "600 K": [13, 13, 13, 15], "900 K": [21, 21, 21, 23]}, "seebeck_mass_in_electron_masses": {"300 K": [6.1, 6.1, 6.1, 5.8], "600 K": [4.8, 4.8, 4.8, 4.4], "900 K": [3.9, 3.9, 3.8, 3.5]}, "highest_power_factor_over_relaxation_time_1e10_W_per_m_K2_s": {"300 K": 8.6, "600 K": 6.8, "900 K": 5.5}, "doping_at_that_power_factor_per_cm3": {"300 K": 6e+20, "600 K": 9e+20, "900 K": 1e+21}, "seebeck_coefficient_at_that_power_factor_microvolt_per_K": {"300 K": 187, "600 K": 200, "900 K": 212}, "gap_of_these_bands_eV": 2.15}, "structure": {"cell": {"a": 8.476}, "sites": [["Rb", "8c", 0.25, 0.25, 0.25], ["Te", "4a", 0, 0, 0]], "relaxed_in": "r²SCAN+rVV10", "starting_structure": "a calculated one from the Materials Project"}, "ground_state": {"method": "r²SCAN+rVV10", "program": "dft", "energy_above_hull_meV_per_atom": 8, "magnetic_order": "none"}, "notes_on_the_results": {"notes": ["The holes are so heavy that they may hop rather than move in bands, which the calculation assumes.", "The bands have a gap of 2.15 eV, against a gap of 2.34 eV without spin–orbit coupling. Without spin–orbit coupling the ground state has a narrower gap, of 2.22 eV, but these bands' own was kept.", "Within 0.3 eV of their top, the valence bands have maxima at X (3 valleys), at L (4 valleys, 0.06 eV lower), at Γ (one valley, 0.21 eV lower) and at X (3 valleys, 0.29 eV lower). Valleys with a barrier of under 15 meV between them count as one.", "The highest power factor is sought among the dopings of 10¹⁷ to 10²¹ per cm³ that give the coefficient the carriers' own sign, and leave the Fermi level within 0.5 eV of the gap. At 900 K it is still rising at one of those limits.", "The remaining notes are on the crystal's structure and ground state.", "The crystal lies 8 meV per atom above another structure of this formula, one from the Materials Project in space group Pnma."]}, "run_times": {"this_property": ["r²SCAN single point, 2 runs (3 atoms): 6 s (4×4×4 k-mesh) and 7 s (7×7×7 k-mesh) on 4 vCPUs (AMD EPYC).", "r²SCAN single point with band energies, 2 runs (3 atoms, 4×4×4 k-mesh): 6 s (bands at 12 k-points) and 7 s (bands at 33 k-points) on 4 vCPUs (AMD EPYC).", "r²SCAN+SOC single point with band energies, 3 runs (3 atoms, 4×4×4 k-mesh): from 10 s (bands at 20 k-points) to 18 s (bands at 43 k-points) on 4 vCPUs (Intel Xeon), summing to 39 s.", "BoltzTraP2, band interpolation and Boltzmann transport (3 atoms, 4 bands, 37 irreducible k-points): 5 s on 4 vCPUs (AMD EPYC).", "BoltzTraP2, band interpolation and search for valleys (3 atoms, 4 bands, 37 irreducible k-points): 3 s on 4 vCPUs (AMD EPYC).", "Together these used 4.9 vCPU-minutes."]}}